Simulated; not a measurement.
{"material": "amorphous Si₀.₉Al₀.₁O₁.₉₅ on SiGe₃", "family": "amorphous insulators on silicon, germanium and other cubic channels", "design": {"channel": "SiGe3", "host": "Si", "guest": "Al", "share": 0.1, "nitrogen": 0}, "what": "one cell of amorphous Si₀.₉Al₀.₁O₁.₉₅", "formula": "Al4O78Si36", "method": "Quenched from the melt with the learned potential PET-MAD, which also gave the vibrations, and relaxed with its cell in r²SCAN (our DFT code). The gap with vibrations is from one snapshot, so its difference from the gap at rest is noisy. A gap is at Γ. It passes over one filled level for every 20 anions, and up to as many empty ones that are spread over fewer than ten atoms. The optical permittivity is from r²SCAN in VASP.", "check_against_measurements": {"summary": "This method failed its check, against internal photoemission from one group on 12 channels and photoemission from seven groups on silicon. Between channels, a change in the insulator's conduction edge over the channel's valence edge was 0.68 eV off (root mean square), where 0.5 was allowed and predicting no change gives 0.70. A change of insulator was 0.69 eV off for electrons, against 0.64, and 0.87 for holes, against 0.92. Without silica, both were about twice as far off as predicting no change. Against internal photoemission, the conduction edges of insulators other than silica lay 0.5 eV too low on silicon, on average, and 0.5 eV too high on germanium. Barriers for holes were 0.7 eV too high on average, and Al₂O₃'s and HfO₂'s on silicon 0.9 to 2.3 eV too high. Nine of the alloy channels weren't compared, SiGe among them. The channel's gap, which the barrier for electrons subtracts, is unchecked, as are the density, the permittivity and the bonds.", "properties": {}}, "caveats": ["By our own rule, a cell is partly crystallised if its cations' strongest Bragg peak is over half a perfect crystal's. Glassy ones have 0.15 to 0.4 of it, and some lie between.", "The hybrid's gaps of these glasses can miss those of real films by about 2 eV either way. Silica's is 9.9 eV against a measured 8.9 (Afanas'ev and Stesmans, 2000)."], "quench_ps": 13.8, "partly_crystallised": false, "density_g_cm3": 2.26, "optical_permittivity_zz": 2.158, "gap_ev": {"r2scan": 5.411, "hse06": 6.537, "dielectric_dependent_pbe0": 9.549, "dielectric_dependent_pbe0_with_vibrations": 9.176}, "cations": {"Al": {"anions_around": 4.25, "median_bond_angstrom": 1.764}, "Si": {"anions_around": 4.028, "median_bond_angstrom": 1.618}}, "largest_force_left_ev_angstrom": 0.017, "structure_from_learned_potential": {"lattice_angstrom": [[11.996, 0.0, 0.0], [0.0, 11.996, 0.0], [0.0, 0.0, 11.996]], "sites_fractional": [["O", 0.8943, 0.8304, 0.9916], ["O", 0.3084, 0.0173, 0.0833], ["O", 0.4651, 0.2391, 0.8858], ["O", 0.2418, 0.6738, 0.4816], ["O", 0.9047, 0.0997, 0.3207], ["O", 0.4471, 0.407, 0.0243], ["O", 0.7464, 0.651, 0.0314], ["Si", 0.1387, 0.2584, 0.7454], ["O", 0.5644, 0.9141, 0.6361], ["O", 0.4535, 0.0109, 0.4771], ["O", 0.3358, 0.496, 0.6903], ["O", 0.4249, 0.8404, 0.7772], ["O", 0.5365, 0.4412, 0.6064], ["O", 0.3416, 0.7348, 0.0544], ["Si", 0.4777, 0.7347, 0.0529], ["O", 0.5171, 0.6584, 0.1571], ["Si", 0.439, 0.7113, 0.8138], ["Si", 0.2539, 0.7396, 0.9516], ["O", 0.0949, 0.1615, 0.4217], ["O", 0.1461, 0.6593, 0.9728], ["O", 0.232, 0.9464, 0.4465], ["Si", 0.2134, 0.4582, 0.6527], ["Si", 0.4284, 0.3552, 0.1474], ["Si", 0.8829, 0.5738, 0.7658], ["Si", 0.6194, 0.1645, 0.1485], ["O", 0.7225, 0.945, 0.9795], ["Si", 0.5904, 0.9641, 0.9906], ["O", 0.9873, 0.9804, 0.4961], ["O", 0.5618, 0.9826, 0.8591], ["Si", 0.8518, 0.9594, 0.0085], ["Si", 0.0038, 0.3516, 0.0661], ["Si", 0.0517, 0.5697, 0.9447], ["O", 0.8058, 0.5288, 0.4442], ["O", 0.9222, 0.0411, 0.9267], ["O", 0.8348, 0.6863, 0.8279], ["O", 0.2997, 0.3193, 0.1414], ["Al", 0.1753, 0.8657, 0.3321], ["O", 0.2255, 0.3751, 0.5507], ["O", 0.9414, 0.6175, 0.0162], ["O", 0.6445, 0.3739, 0.9627], ["Si", 0.9567, 0.279, 0.5829], ["O", 0.8995, 0.1795, 0.5165], ["Si", 0.786, 0.3395, 0.7699], ["O", 0.0072, 0.5643, 0.8192], ["O", 0.7291, 0.2245, 0.0918], ["Al", 0.197, 0.2584, 0.4683], ["O", 0.0237, 0.5952, 0.4588], ["O", 0.0482, 0.2036, 0.8276], ["O", 0.8909, 0.5733, 0.6338], ["Si", 0.497, 0.9483, 0.7479], ["Si", 0.1905, 0.2898, 0.2172], ["Si", 0.758, 0.3123, 0.9982], ["Al", 0.829, 0.5471, 0.0936], ["O", 0.7431, 0.7107, 0.3329], ["O", 0.9888, 0.2252, 0.0278], ["O", 0.4443, 0.4569, 0.2321], ["O", 0.7873, 0.9176, 0.3078], ["Si", 0.4664, 0.506, 0.7029], ["O", 0.4263, 0.7965, 0.4931], ["O", 0.135, 0.0625, 0.9628], ["Si", 0.9866, 0.8456, 0.4827], ["Si", 0.8085, 0.0366, 0.2528], ["O", 0.0579, 0.7739, 0.5772], ["O", 0.5671, 0.0757, 0.0616], ["O", 0.6255, 0.5355, 0.3092], ["O", 0.9655, 0.3947, 0.5148], ["Si", 0.3221, 0.0382, 0.4224], ["Si", 0.3854, 0.1679, 0.7962], ["O", 0.5123, 0.6926, 0.9269], ["O", 0.4358, 0.0646, 0.7026], ["O", 0.8307, 0.5356, 0.2319], ["O", 0.6676, 0.3064, 0.716], ["O", 0.6858, 0.0999, 0.248], ["Si", 0.5618, 0.3098, 0.631], ["O", 0.2591, 0.2023, 0.7578], ["Si", 0.5036, 0.5729, 0.2642], ["O", 0.1537, 0.3915, 0.7577], ["Si", 0.2379, 0.0485, 0.1944], ["O", 0.2233, 0.319, 0.3402], ["O", 0.4318, 0.6258, 0.3642], ["Si", 0.5139, 0.3624, 0.9187], ["O", 0.2276, 0.8708, 0.9305], ["O", 0.886, 0.3071, 0.6913], ["O", 0.081, 0.2362, 0.6231], ["O", 0.0727, 0.3556, 0.1801], ["O", 0.8078, 0.2668, 0.883], ["Si", 0.7547, 0.8261, 0.3984], ["O", 0.5292, 0.8613, 0.0536], ["O", 0.5692, 0.2218, 0.5302], ["Si", 0.2556, 0.0017, 0.9609], ["O", 0.344, 0.0615, 0.8797], ["Si", 0.119, 0.6581, 0.5358], ["O", 0.1523, 0.9515, 0.2202], ["O", 0.6325, 0.8633, 0.4435], ["O", 0.5039, 0.4492, 0.8191], ["O", 0.8604, 0.3987, 0.0544], ["O", 0.8609, 0.0116, 0.1307], ["O", 0.0653, 0.4434, 0.9885], ["O", 0.4931, 0.6383, 0.7144], ["Si", 0.9774, 0.101, 0.4356], ["Si", 0.0236, 0.1302, 0.9366], ["Si", 0.3469, 0.7207, 0.409], ["Si", 0.8438, 0.7106, 0.9607], ["O", 0.8531, 0.8124, 0.4902], ["Al", 0.449, 0.1452, 0.5683], ["O", 0.4434, 0.2557, 0.6828], ["O", 0.2939, 0.785, 0.306], ["O", 0.315, 0.1559, 0.4976], ["O", 0.8007, 0.4711, 0.8028], ["O", 0.3108, 0.6805, 0.8437], ["O", 0.5218, 0.2558, 0.1734], ["Si", 0.9226, 0.5232, 0.5108], ["Si", 0.7514, 0.5773, 0.3309], ["O", 0.1667, 0.1621, 0.1826], ["O", 0.1406, 0.5707, 0.6366], ["Si", 0.5204, 0.8894, 0.51], ["O", 0.3337, 0.0674, 0.292], ["O", 0.0465, 0.8116, 0.3683]]}, "structure_after_r2scan": {"lattice_angstrom": [[11.727, -0.039, -0.367], [-0.039, 11.812, -0.096], [-0.367, -0.096, 12.57]], "sites_fractional": [["O", 0.8982, 0.8265, 0.9821], ["O", 0.3188, 0.0335, 0.0866], ["O", 0.4697, 0.2418, 0.8811], ["O", 0.2547, 0.6514, 0.4738], ["O", 0.9111, 0.0935, 0.3124], ["O", 0.4406, 0.4032, 0.0176], ["O", 0.7421, 0.6553, 0.025], ["Si", 0.1221, 0.2525, 0.7481], ["O", 0.5543, 0.9048, 0.645], ["O", 0.4532, 0.0093, 0.4874], ["O", 0.3274, 0.4695, 0.7124], ["O", 0.4057, 0.8393, 0.7765], ["O", 0.5276, 0.442, 0.6258], ["O", 0.3463, 0.7381, 0.0572], ["Si", 0.4841, 0.7368, 0.0512], ["O", 0.5279, 0.6611, 0.1525], ["Si", 0.4228, 0.7121, 0.8204], ["Si", 0.2507, 0.7468, 0.9599], ["O", 0.0916, 0.1807, 0.4209], ["O", 0.1412, 0.67, 0.9852], ["O", 0.2322, 0.9483, 0.428], ["Si", 0.2026, 0.452, 0.6555], ["Si", 0.4316, 0.3541, 0.1361], ["Si", 0.8858, 0.5766, 0.7599], ["Si", 0.628, 0.166, 0.1342], ["O", 0.725, 0.9463, 0.9766], ["Si", 0.5913, 0.9654, 0.9834], ["O", 0.0018, 0.9869, 0.4863], ["O", 0.5589, 0.9744, 0.8562], ["Si", 0.8572, 0.9546, 0.0117], ["Si", 0.0117, 0.3614, 0.0676], ["Si", 0.0517, 0.5742, 0.946], ["O", 0.8101, 0.5272, 0.4368], ["O", 0.9232, 0.0439, 0.9408], ["O", 0.824, 0.6794, 0.8253], ["O", 0.3034, 0.3069, 0.1384], ["Al", 0.175, 0.862, 0.318], ["O", 0.2092, 0.3735, 0.5519], ["O", 0.9368, 0.6136, 0.0087], ["O", 0.6487, 0.3806, 0.9726], ["Si", 0.9376, 0.2649, 0.589], ["O", 0.889, 0.1791, 0.4978], ["Si", 0.7851, 0.328, 0.7724], ["O", 0.0126, 0.5755, 0.8216], ["O", 0.742, 0.2215, 0.0842], ["Al", 0.2063, 0.2684, 0.4556], ["O", 0.0264, 0.5831, 0.4667], ["O", 0.0373, 0.2091, 0.8354], ["O", 0.891, 0.5895, 0.6333], ["Si", 0.4865, 0.9418, 0.7485], ["Si", 0.2001, 0.291, 0.2179], ["Si", 0.7658, 0.3158, 0.0002], ["Al", 0.8297, 0.5592, 0.0976], ["O", 0.7195, 0.7107, 0.3503], ["O", 0.9943, 0.2332, 0.0305], ["O", 0.4397, 0.4619, 0.2143], ["O", 0.7771, 0.9144, 0.3091], ["Si", 0.458, 0.5033, 0.7187], ["O", 0.4334, 0.789, 0.4856], ["O", 0.1423, 0.0776, 0.9668], ["Si", 0.9997, 0.8503, 0.4685], ["Si", 0.8115, 0.0251, 0.2464], ["O", 0.0827, 0.7785, 0.5541], ["O", 0.5677, 0.083, 0.0443], ["O", 0.634, 0.5229, 0.2909], ["O", 0.9483, 0.3937, 0.5487], ["Si", 0.3272, 0.0402, 0.4165], ["Si", 0.38, 0.168, 0.7986], ["O", 0.5067, 0.6966, 0.9278], ["O", 0.4229, 0.0597, 0.7066], ["O", 0.8383, 0.5662, 0.2314], ["O", 0.652, 0.3037, 0.742], ["O", 0.6912, 0.0955, 0.2296], ["Si", 0.552, 0.3085, 0.648], ["O", 0.2485, 0.2036, 0.7665], ["Si", 0.5102, 0.5735, 0.2521], ["O", 0.1285, 0.3896, 0.745], ["Si", 0.2476, 0.0484, 0.1931], ["O", 0.241, 0.3252, 0.336], ["O", 0.4463, 0.6244, 0.3521], ["Si", 0.5159, 0.3663, 0.9215], ["O", 0.2296, 0.8801, 0.94], ["O", 0.8538, 0.2646, 0.6855], ["O", 0.0592, 0.214, 0.6351], ["O", 0.085, 0.3661, 0.1787], ["O", 0.8142, 0.2745, 0.8897], ["Si", 0.7527, 0.831, 0.404], ["O", 0.5358, 0.8656, 0.0514], ["O", 0.5644, 0.2198, 0.5518], ["Si", 0.2626, 0.0129, 0.967], ["O", 0.3472, 0.0648, 0.8843], ["Si", 0.1329, 0.6522, 0.5299], ["O", 0.1672, 0.9416, 0.2047], ["O", 0.6425, 0.8782, 0.4634], ["O", 0.5097, 0.4603, 0.8321], ["O", 0.8668, 0.4069, 0.0623], ["O", 0.8668, 0.988, 0.1358], ["O", 0.0711, 0.4468, 0.9877], ["O", 0.4704, 0.6394, 0.7229], ["Si", 0.9787, 0.1072, 0.4283], ["Si", 0.0237, 0.138, 0.9415], ["Si", 0.3529, 0.7076, 0.4024], ["Si", 0.838, 0.7067, 0.9524], ["O", 0.8655, 0.8152, 0.4827], ["Al", 0.442, 0.1406, 0.5795], ["O", 0.4307, 0.2522, 0.6876], ["O", 0.2873, 0.7692, 0.3064], ["O", 0.3166, 0.1586, 0.4903], ["O", 0.8158, 0.4616, 0.7835], ["O", 0.2955, 0.6822, 0.8548], ["O", 0.5342, 0.2612, 0.1621], ["Si", 0.9195, 0.524, 0.5207], ["Si", 0.755, 0.5814, 0.3282], ["O", 0.167, 0.1594, 0.1952], ["O", 0.153, 0.5785, 0.6372], ["Si", 0.5233, 0.8873, 0.5179], ["O", 0.3461, 0.0661, 0.2934], ["O", 0.0419, 0.8167, 0.3533]]}, "run_times": ["r²SCAN and HSE06 on the channel's crystal in our DFT code (8 atoms): 227 s on 16 vCPUs (AMD EPYC).", "melt, quench and vibrations of the glass with PET-MAD, 6 runs (118 atoms): 2,426 to 2,746 s each on 4 vCPUs (AMD EPYC).", "r²SCAN relaxation of the glass in our DFT code, 6 runs (118 atoms): 82 to 181 s each on 16 vCPUs (AMD EPYC, Intel Xeon).", "levels of the glass in our DFT code, once with HSE06 and twice with dielectric-dependent PBE0, 6 runs (118 atoms): 219 to 574 s each on 16 vCPUs (AMD EPYC, Intel Xeon).", "melt and quench of the insulator on the channel with PET-MAD, 10 runs (234 atoms): 566 to 1,296 s each on 16 vCPUs (AMD EPYC, Intel Xeon).", "r²SCAN relaxation of the stack in our DFT code, 10 runs (234 atoms): 288 to 669 s each on 16 vCPUs (AMD EPYC, Intel Xeon)."]}